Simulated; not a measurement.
{"formula": "CrPaZrO6", "space_group": "P-31c", "property": "effective masses", "method": {"name": "r²SCAN+U without spin–orbit coupling or phonons, as the bare bands' conductivity masses, averaged over each edge's carriers at 300 K", "program": "The DFT code and BoltzTraP2 26.3.1"}, "notes": ["A carrier's mass is the harmonic mean over directions.", "The distance to the next band is the least at one k-point, among the states within 0.1 eV of the edge.", "A density-of-states mass is that of one band with both spins which would hold as many carriers.", "The moments are held in their order, which a real crystal may have lost at 300 K. Another order, even of nearly the same energy, can halve or double a heavy mass.", "These masses can depend strongly on the U, and with the same U two codes differed by a quarter in one of our tests. Real carriers in such a crystal may hop as small polarons, which are left out.", "In reality an actinide's 5f bands are much changed by spin–orbit coupling and by correlation, which are left out, so the figures for any edge that is made of them are only a rough guide.", "Coordinates of k are in the reciprocal axes of the conventional cell.", "The remaining notes are on the crystal's structure and ground state.", "Few compounds of Pa have been made, so a missing competing phase is likelier than usual.", "In our tests on oxides, the gap in r²SCAN with a U missed measured ones by 0.5 eV on average, and was about as often too wide as too narrow.", "r²SCAN+U can choose the wrong magnetic order, or give one to a crystal that really has none."], "caution": "Some of these results are doubtful; see the notes after them.", "structure": {"cell": {"a": 5.513, "c": 8.504}, "sites": [["Cr", "2b", 0, 0, 0], ["Pa", "2c", "1/3", "2/3", 0.25], ["Zr", "2d", "2/3", "1/3", 0.25], ["O", "12i", 0.011, 0.3284, 0.6258]], "relaxed_in": "r²SCAN+U (U = 1 eV on Cr)", "starting_structure": "a calculated one from the Alexandria database"}, "values": {"electron_mass_mₑ": 2.2, "electron_masses_by_direction_mₑ": {"in the ab plane": 2.2, "along c": 2.1}, "electron_density_of_states_mass_mₑ": 2.6, "effective_density_of_conduction_states_at_300_K_per_cm3": 1.1e+20, "conduction_bottom_at": "M", "distance_to_the_next_conduction_band_of_its_spin_eV": 0.19, "distance_to_the_conduction_bottom_of_the_other_spin_eV": 0.58, "hole_mass_mₑ": 3.6, "hole_masses_by_direction_mₑ": {"in the ab plane": 5.2, "along c": 2.3}, "hole_density_of_states_mass_mₑ": 4.3, "effective_density_of_valence_states_at_300_K_per_cm3": 2.2e+20, "valence_top_at": "near k = (0.66, −0.31, 0.24)", "distance_to_the_next_valence_band_of_its_spin_eV": 0.17, "distance_to_the_valence_top_of_the_other_spin_eV": 0.31}, "ground_state": {"method": "r²SCAN+U", "program": "dft", "energy_above_hull_meV_per_atom": 299, "magnetic_order": "ferromagnetic", "kind_of_order_is_decided_in_this_method": false}, "notes_on_the_results": {"notes": ["The remaining notes are on the crystal's structure and ground state.", "The magnetic order is undecided, since the lowest states are too close to rank with confidence.", "The gap depends on the order: in r²SCAN+U and on the same k-points, another state, with opposed spins and no net moment, has a gap that is 0.20 eV wider."], "on_the_method": {"known_error": "We have no test on magnets or on bands as narrow as its holes', whose masses depend strongly on the functional and the U, and whose real carriers often hop as small polarons."}}, "run_times": {"this_property": ["r²SCAN+U single point with band energies, 6 runs (18 atoms, 192 k-points, spin-polarised): from 15 s (bands at 1 k-point) to 56 s (bands at 320 k-points) on 16 vCPUs (AMD EPYC), summing to 3.6 min.", "BoltzTraP2, band interpolation and Boltzmann transport (18 atoms, 9 bands, 367 irreducible k-points): 7 s on 4 vCPUs (AMD EPYC).", "Together these used 58 vCPU-minutes."]}}